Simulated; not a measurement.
{"formula": "Tl2BiSbS4", "space_group": "Imma", "property": "optical response and colour of a metal", "method": {"name": "r²SCAN+rVV10", "program": "dft", "known_error": "In our tests on 21 metals, its reflectance near 633 nm missed the measured one by 4 percentage points in the median, but by 19 to 28 in copper, TiN and AuAl₂, and in an earlier test by 38 in VN."}, "notes": ["The spectrum is that of independent particles, without local fields or spin–orbit coupling. The free electrons' damping isn't calculated, but taken as 0.1 eV. The transitions between bands are smeared by 0.1 eV, and their lifetimes, which would smooth peaks and dips, are left out.", "A reflectance is a flat surface's at normal incidence, and the colour is that of its mirror reflection in daylight. They and ε are means over polarisations. The film is free-standing and has that mean ε, and the sunlight is AM1.5G. The sphere is far smaller than the wavelength, and a value for a range is a mean over photon energy."], "caution": "Some of these results are doubtful; see the notes after them.", "values": {"unscreened_plasma_energy_of_free_electrons_eV": null, "polarisation_of_plasmon_and_onset": "none, as they are those of the mean ε", "lowest_plasmon_eV": null, "interband_onset_eV": null, "reflectance_percent": {"450 nm": 55, "550 nm": 48, "633 nm": 45, "650 nm": 45}, "permittivity_at_633_nm": {"ε1": 21, "ε2": 12}, "interband_ε2": {"0.5 eV": 1.9, "0.75 eV": 2.6, "1 eV": 3.9, "1.25 eV": 5.5, "1.5 eV": 8.6, "2 eV": 12, "3 eV": 27, "5 eV": 5.8}, "colour_CIELAB": {"L*": 75, "a*": 1, "b*": -7, "C*": 7}, "sunlight_absorbed_by_an_opaque_piece_percent": 54, "daylight_through_a_10_nm_film_percent": 22, "width_of_hyperbolic_range_eV": 0.0, "absorption_of_a_small_sphere_in_water_um2_per_um3": {"400 to 700 nm": 5.9, "700 to 1350 nm": 1.6}, "mean_interband_ε2_from_800_to_2500_nm": 4.4}, "structure": {"cell": {"a": 8.311, "b": 8.411, "c": 11.825}, "sites": [["Tl", "4a", 0, 0, 0], ["Tl", "4c", 0.25, 0.25, 0.25], ["Bi", "4b", 0, 0, 0.5], ["Sb", "4d", 0.25, 0.25, 0.75], ["S", "8h", 0, 0.0268, 0.7402], ["S", "8i", 0.2301, 0.25, 0.5137]], "relaxed_in": "r²SCAN+rVV10", "starting_structure": "a calculated one from the Alexandria database"}, "ground_state": {"method": "r²SCAN+rVV10", "program": "dft", "energy_above_hull_meV_per_atom": 45, "magnetic_order": "none"}, "notes_on_the_results": {"notes": ["In this method it is a semimetal, whose few free carriers depend on how the Fermi level is smeared. Their plasma energy comes out about 0.3 eV, which is too rough to count as a value, and the plasmon gets none either.", "Up to 8 eV, the mean ε₂ of the transitions between bands has a local peak of 28 at 2.8 eV. It is already over 1 at 0.3 eV, the lowest energy that is looked at, so no onset is given.", "The absorption of a small sphere of it in water has no strong, clear peak between 0.5 and 5 eV, but rises to 86 μm² per μm³ by 5 eV. The sphere's plasmon needs ε₁ near −3.5 and a small ε₂.", "The remaining notes are on the crystal's structure and ground state.", "The ground state's bands, in r²SCAN+rVV10, touch or overlap only slightly, and that functional can close a real gap."]}, "run_times": {"this_property": ["r²SCAN+rVV10 single point with independent-particle optics (16 atoms, 144 k-points, 72-point k-mesh for the optics, 194 bands, k·p interpolation between the k-points): 31 s on 16 vCPUs (Intel Xeon)."]}}